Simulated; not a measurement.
{"material": "amorphous SiO₂/largely crystalline HfO₂ with an oxide layer of 75% Lu and 25% Ho", "family": "dipole layers between amorphous silica and largely crystalline hafnia", "design": {"dopant": "Ho", "codopant": "Lu", "share": 75}, "added_cations_1e14_per_cm2": {"Ho": 1.81, "Lu": 5.44}, "method": "Learned potentials made this structure. NEP89 quenched the two films, and PET-MAD relaxed them, and then, with every mass set to 25 u, melted the middle of the stack at 5000 K, held it at 3200 K for 4.5 ps, cooled it to 1400 K in 9 ps and then to 100 K, and relaxed it. r²SCAN in our DFT code at 500 eV (PAW, Γ point, dipole correction) then relaxed it for up to 12 steps, towards 0.12 eV/Å. Atoms tagged 0 stayed where the potentials put them, and those tagged 2 moved as one body. The undoped stacks' and crystalline oxides' values were calculated beforehand in our DFT code, with the same PAW files. A threshold shift is the vacuum step of a blank, which is the same stack with a layer of HfO₂, less this stack's. The learned potential is poor for open 4f shells, so it melted Y in place of Ho, and only the DFT relaxation tells the two apart. There Ho is trivalent, with its 4f electrons held in the core, so their levels are left out of the gap.", "check_against_measurements": "This method missed its check: for six elements, differences between mean shifts were 0.32 V off, where 0.25 was allowed and predicting no change gives 0.44. That supports a large change's direction, and not its size. The other quantities are unchecked. No measured shift was compared for Ho. No measured shift was compared for Lu.", "limits": "There is no silicon channel, gate metal or fixed charge, and the layer was put at the interface by hand. The potentials have no explicit long-range electrostatics. PET-MAD's energies favour large dipoles more than r²SCAN's do, so it probably exaggerates differences between layers. The slab's free faces can set its gap. The melt's height is fixed by an assumed volume for each oxide, which the added thickness mostly repeats.", "note": "This is one small glass. Its step scatters from glass to glass by 0.6 to 1.2 V, depending on the layer, so only the mean of many is a prediction. A state's shares are as our DFT code divides it among the atoms, and another division would give other shares.", "caution": "Some of these results are doubtful; see the notes after them.", "zero_of_the_shifts": "The blank only adds HfO₂ to HfO₂, which should shift nothing, yet its vacuum step lies 0.26 ± 0.05 V from that of the stack with no layer, for an unknown cause. So the zero of these shifts is unsure by about that much, and those from the blank were mostly more negative than the measured ones. This layer's mean shift is negative from the blank and positive from the stack with no layer, so the calculation doesn't show which way it moves a threshold.", "threshold_shift_of_all_cells_V": {"mean": -0.136, "standard_error": 0.077, "cells": 128, "mean_from_the_stack_with_no_layer": 0.129}, "r2SCAN": {"vacuum_step_hafnia_less_silica_eV": -1.819, "slab_gap_eV": 3.889, "highest_filled_state_shares": {"Si": 0.01, "O": 0.88, "Hf": 0.01, "Lu": 0.08, "Ho": 0.02}, "lowest_empty_state_shares": {"Si": 0.0, "O": 0.39, "Hf": 0.61, "Lu": 0.0, "Ho": 0.0}, "threshold_shift_V": 0.858, "largest_force_left_eV_per_angstrom": 0.044, "dopants": {"Ho": {"effective_coordination_number": 5.46, "oxygen_bond_angstrom": 2.238, "share_of_its_oxygens_on_Si": 0.58, "share_of_its_oxygens_on_Hf": 0.42}, "Lu": {"effective_coordination_number": 5.46, "oxygen_bond_angstrom": 2.223, "share_of_its_oxygens_on_Si": 0.62, "share_of_its_oxygens_on_Hf": 0.48}}, "Si_O_Si_bridges": 39, "oxygens_on_one_Si": 18, "O_O_bonds": 0}, "structure_from_the_learned_potentials": {"cell_angstrom": [10.5, 10.5, 29.0], "elements": "Si O Si O O Si Si O Si O O O O Si O Si O O O O Si O Si O O Si Si Si O O O O Si O O Si O O O Si O O O Si O Si O O O O O O O Si Si O O O O O O O Si Si Si O Si O O Si O O Hf Hf Hf Hf Hf O O O Hf Hf O Hf Hf O O O O O O Hf O O O O O O Hf Hf O Hf O O O O O O Hf O O O Hf O Hf O Hf Hf O O O O O Hf O Hf O O O O O Hf Hf O Hf Hf O O O O O O O O Lu O O Lu O O Lu Ho O O Ho O O O Lu O O O Lu Lu", "tags": "11110010100100000000010111100001010100101010001010110011000111111111001122212222211122112112121211111212111212122212112122121212122112212111212211111111111111111111", "positions_angstrom": [[7.865, 5.114, 8.916], [6.319, 10.099, 13.614], [0.328, 1.689, 11.424], [10.189, 0.867, 12.611], [0.617, 8.298, 5.75], [5.634, 7.336, 8.431], [3.191, 0.793, 10.659], [6.863, 6.361, 8.881], [9.856, 10.354, 15.473], [8.092, 10.269, 7.827], [0.619, 5.64, 5.886], [5.062, 8.101, 9.731], [3.835, 1.949, 5.26], [0.667, 4.243, 6.716], [4.625, 6.351, 7.605], [8.202, 0.136, 6.232], [4.425, 3.103, 7.502], [7.179, 9.641, 5.42], [0.771, 4.534, 8.315], [8.822, 2.155, 8.461], [4.677, 1.736, 8.34], [9.117, 4.011, 15.278], [8.435, 2.931, 7.094], [2.436, 10.322, 9.626], [7.601, 2.7, 12.677], [2.914, 4.228, 15.065], [6.264, 8.488, 13.346], [1.352, 7.004, 6.346], [7.817, 1.752, 6.109], [5.42, 7.312, 5.259], [9.778, 3.491, 6.394], [0.416, 8.851, 10.327], [3.579, 0.453, 5.903], [4.438, 3.833, 15.576], [2.006, 3.444, 6.284], [4.308, 8.58, 11.07], [9.753, 10.49, 5.752], [1.272, 7.04, 7.98], [7.665, 8.16, 12.612], [5.799, 8.831, 5.825], [4.204, 10.207, 11.336], [2.869, 7.014, 5.798], [2.056, 1.492, 11.69], [7.788, 0.97, 8.875], [6.238, 1.427, 8.664], [0.658, 9.84, 6.248], [7.932, 4.359, 10.391], [2.009, 0.063, 5.694], [9.269, 5.933, 8.688], [0.725, 9.852, 7.857], [7.932, 0.527, 10.419], [0.93, 7.636, 12.645], [3.978, 0.544, 7.481], [3.627, 3.347, 6.106], [1.27, 7.674, 11.079], [0.197, 0.995, 9.952], [5.976, 8.555, 7.418], [4.214, 4.76, 5.507], [7.401, 4.099, 7.617], [2.853, 7.888, 10.99], [8.713, 5.099, 12.886], [3.958, 1.91, 9.8], [8.269, 5.088, 14.512], [0.376, 5.986, 8.881], [8.547, 3.778, 11.829], [9.009, 1.2, 15.796], [0.864, 10.122, 9.413], [3.504, 5.826, 18.894], [4.566, 9.791, 5.342], [4.319, 6.324, 6.002], [10.045, 3.15, 11.437], [0.788, 6.27, 10.413], [6.762, 4.387, 22.209], [9.35, 2.634, 23.308], [4.1, 9.636, 23.301], [2.274, 4.379, 18.323], [9.352, 9.634, 23.305], [8.203, 0.888, 23.733], [5.353, 6.135, 21.725], [2.632, 6.136, 21.92], [1.516, 4.387, 22.212], [5.368, 6.344, 19.548], [6.273, 4.428, 20.046], [10.245, 2.49, 19.56], [9.349, 6.133, 23.307], [5.394, 4.39, 23.684], [1.689, 9.601, 18.193], [8.988, 5.814, 17.895], [0.143, 7.889, 23.674], [1.324, 7.808, 20.126], [6.666, 4.832, 14.639], [1.516, 7.888, 22.204], [3.501, 7.495, 16.519], [8.202, 4.387, 23.736], [4.256, 8.177, 19.279], [0.143, 4.382, 23.682], [6.181, 5.804, 17.784], [1.274, 0.954, 20.072], [2.592, 7.722, 18.269], [2.64, 0.993, 18.167], [6.378, 1.451, 15.697], [6.765, 7.882, 22.206], [1.119, 4.414, 19.963], [2.629, 2.639, 21.924], [6.635, 0.89, 20.087], [0.972, 6.394, 17.976], [0.843, 0.514, 15.386], [0.105, 2.629, 21.726], [5.309, 2.418, 19.624], [7.884, 6.133, 21.914], [6.639, 7.858, 20.075], [5.35, 2.645, 21.725], [6.766, 0.887, 22.206], [2.629, 9.638, 21.913], [0.129, 9.631, 19.584], [5.392, 0.888, 23.673], [5.887, 2.795, 14.433], [5.685, 9.629, 19.478], [8.203, 7.88, 23.733], [9.072, 2.904, 17.898], [7.878, 2.639, 21.919], [2.953, 7.891, 23.731], [6.249, 9.897, 17.607], [4.1, 2.638, 23.31], [3.468, 0.838, 16.438], [1.514, 0.887, 22.206], [9.549, 8.013, 19.002], [2.952, 0.885, 23.732], [1.959, 3.086, 14.416], [0.102, 9.638, 21.72], [5.393, 7.887, 23.677], [9.769, 7.366, 16.818], [7.733, 4.356, 18.45], [2.952, 4.39, 23.741], [4.101, 6.138, 23.31], [10.23, 6.152, 19.633], [5.352, 9.633, 21.718], [4.462, 1.881, 13.603], [9.07, 4.361, 19.99], [6.485, 2.738, 18.087], [0.108, 6.132, 21.727], [1.137, 2.494, 17.983], [0.143, 0.882, 23.68], [7.876, 9.634, 21.924], [9.498, 7.667, 13.519], [5.039, 7.98, 12.372], [4.204, 0.602, 19.368], [7.739, 1.054, 17.484], [9.257, 9.616, 14.172], [3.294, 5.648, 14.365], [5.14, 10.132, 15.564], [0.14, 2.739, 15.916], [8.599, 6.578, 15.169], [5.857, 7.878, 14.821], [2.486, 7.701, 14.43], [0.529, 7.555, 15.341], [9.341, 0.663, 19.225], [9.501, 9.371, 16.758], [8.082, 0.382, 12.495], [1.965, 4.517, 16.382], [3.401, 9.595, 14.304], [3.585, 2.959, 18.726], [5.195, 6.085, 15.796], [2.575, 1.004, 14.07]]}, "structure_after_r2SCAN": {"cell_angstrom": [10.5, 10.5, 29.0], "elements": "Si O Si O O Si Si O Si O O O O Si O Si O O O O Si O Si O O Si Si Si O O O O Si O O Si O O O Si O O O Si O Si O O O O O O O Si Si O O O O O O O Si Si Si O Si O O Si O O Hf Hf Hf Hf Hf O O O Hf Hf O Hf Hf O O O O O O Hf O O O O O O Hf Hf O Hf O O O O O O Hf O O O Hf O Hf O Hf Hf O O O O O Hf O Hf O O O O O Hf Hf O Hf Hf O O O O O O O O Lu O O Lu O O Lu Ho O O Ho O O O Lu O O O Lu Lu", "tags": "11110010100100000000010111100001010100101010001010110011000111111111001122212222211122112112121211111212111212122212112122121212122112212111212211111111111111111111", "positions_angstrom": [[7.871, 5.134, 8.857], [6.432, 9.846, 13.334], [0.379, 1.738, 11.382], [10.242, 1.03, 12.641], [0.617, 8.298, 5.75], [5.634, 7.336, 8.431], [3.212, 0.774, 10.627], [6.863, 6.361, 8.881], [9.876, 10.203, 15.126], [8.092, 10.269, 7.827], [0.619, 5.64, 5.886], [5.105, 8.145, 9.702], [3.835, 1.949, 5.26], [0.667, 4.243, 6.716], [4.625, 6.351, 7.605], [8.202, 0.136, 6.232], [4.425, 3.103, 7.502], [7.179, 9.641, 5.42], [0.771, 4.534, 8.315], [8.822, 2.155, 8.461], [4.677, 1.736, 8.34], [8.995, 3.908, 15.192], [8.435, 2.931, 7.094], [2.438, 10.337, 9.583], [7.626, 2.709, 12.526], [2.857, 4.114, 14.746], [6.286, 8.23, 13.14], [1.352, 7.004, 6.346], [7.817, 1.752, 6.109], [5.42, 7.312, 5.259], [9.778, 3.491, 6.394], [0.4, 8.864, 10.295], [3.579, 0.453, 5.903], [4.374, 3.71, 15.284], [2.006, 3.444, 6.284], [4.266, 8.528, 11.004], [9.753, 10.49, 5.752], [1.272, 7.04, 7.98], [7.597, 7.654, 12.452], [5.799, 8.831, 5.825], [4.156, 10.14, 11.316], [2.869, 7.014, 5.798], [2.073, 1.488, 11.62], [7.788, 0.97, 8.875], [6.238, 1.427, 8.664], [0.658, 9.84, 6.248], [7.968, 4.379, 10.316], [2.009, 0.063, 5.694], [9.255, 5.956, 8.563], [0.725, 9.852, 7.857], [7.966, 0.523, 10.411], [0.994, 7.613, 12.534], [3.978, 0.544, 7.481], [3.627, 3.347, 6.106], [1.267, 7.66, 10.965], [0.188, 0.996, 9.947], [5.976, 8.555, 7.418], [4.214, 4.76, 5.507], [7.401, 4.099, 7.617], [2.838, 7.821, 10.767], [8.818, 5.038, 12.796], [3.987, 1.906, 9.806], [8.222, 4.998, 14.362], [0.344, 5.987, 8.833], [8.604, 3.775, 11.702], [8.995, 1.064, 15.302], [0.865, 10.139, 9.4], [3.497, 5.636, 18.608], [4.566, 9.791, 5.342], [4.319, 6.324, 6.002], [10.107, 3.196, 11.315], [0.686, 6.263, 10.377], [6.748, 4.207, 21.849], [9.336, 2.454, 22.948], [4.085, 9.456, 22.941], [2.263, 4.214, 17.979], [9.338, 9.453, 22.945], [8.189, 0.707, 23.373], [5.339, 5.954, 21.365], [2.618, 5.956, 21.56], [1.502, 4.207, 21.852], [5.37, 6.16, 19.203], [6.289, 4.235, 19.685], [10.253, 2.315, 19.199], [9.335, 5.952, 22.947], [5.38, 4.209, 23.324], [1.709, 9.427, 17.852], [8.945, 5.691, 17.63], [0.129, 7.709, 23.314], [1.325, 7.65, 19.788], [6.62, 4.754, 14.365], [1.502, 7.707, 21.844], [3.473, 7.286, 16.248], [8.188, 4.207, 23.376], [4.27, 7.995, 18.933], [0.129, 4.202, 23.322], [6.169, 5.603, 17.447], [1.285, 0.792, 19.715], [2.574, 7.536, 17.987], [2.639, 0.839, 17.794], [6.414, 1.319, 15.306], [6.751, 7.702, 21.846], [1.108, 4.225, 19.622], [2.615, 2.459, 21.564], [6.623, 0.704, 19.743], [0.961, 6.191, 17.687], [0.865, 0.349, 15.208], [0.091, 2.449, 21.366], [5.31, 2.234, 19.248], [7.87, 5.952, 21.554], [6.643, 7.677, 19.721], [5.336, 2.465, 21.365], [6.752, 0.706, 21.846], [2.615, 9.457, 21.553], [0.149, 9.481, 19.238], [5.378, 0.708, 23.313], [5.846, 2.719, 14.14], [5.689, 9.45, 19.118], [8.189, 7.699, 23.373], [9.092, 2.692, 17.539], [7.864, 2.458, 21.559], [2.939, 7.71, 23.371], [6.269, 9.74, 17.257], [4.086, 2.458, 22.95], [3.512, 0.748, 16.086], [1.5, 0.706, 21.846], [9.566, 7.869, 18.676], [2.938, 0.705, 23.372], [1.912, 2.956, 14.118], [0.088, 9.458, 21.36], [5.379, 7.707, 23.317], [9.715, 7.276, 16.57], [7.744, 4.158, 18.074], [2.938, 4.21, 23.381], [4.087, 5.957, 22.95], [10.21, 5.95, 19.296], [5.338, 9.452, 21.358], [4.477, 1.763, 13.281], [9.061, 4.14, 19.632], [6.494, 2.53, 17.723], [0.094, 5.952, 21.367], [1.136, 2.338, 17.605], [0.129, 0.702, 23.32], [7.862, 9.454, 21.564], [9.5, 7.432, 13.266], [4.945, 7.824, 12.276], [4.21, 0.414, 18.971], [7.793, 0.862, 17.082], [9.335, 9.444, 13.803], [3.243, 5.523, 14.039], [5.212, 9.975, 15.238], [0.101, 2.594, 15.57], [8.556, 6.483, 14.998], [5.854, 7.75, 14.658], [2.476, 7.569, 14.233], [0.52, 7.453, 15.145], [9.351, 0.49, 18.883], [9.401, 9.303, 16.434], [8.137, 0.467, 12.48], [1.91, 4.411, 16.054], [3.423, 9.44, 14.094], [3.572, 2.785, 18.396], [5.138, 5.943, 15.533], [2.61, 0.858, 13.909]]}, "notes_on_the_results": {"known_limit": "Where our DFT code holds a lanthanide's 4f shell in the core, it uses pslibrary's PAW files with an added f projector. That projector was set by agreement with VASP, so a repeat in VASP isn't wholly independent. "}, "run_times": ["melt and quench of 2 cells with the learned potential PET-MAD, 64 runs (164 atoms): 2,231 to 6,120 s each on 4 vCPUs (AMD EPYC, Intel Xeon).", "r²SCAN relaxation in our DFT code, 128 runs (164 atoms): 119 to 1,340 s each on 16 vCPUs (AMD EPYC, Intel Xeon).", "HSE06 single point in our DFT code, 4 runs (164 atoms): 562 to 1,025 s each on 16 vCPUs (AMD EPYC, Intel Xeon)."]}